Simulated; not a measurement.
{"formula": "V7Ir", "space_group": "I4/mmm", "property": "Mössbauer parameters", "of": {"nucleus": "193Ir"}, "method": {"name": "r²SCAN", "program": "dft", "known_error": "These runs use's own PAW data, which differ from the ground state's."}, "notes": ["Spin–orbit coupling is left out, which can move the gradients at and beside Ir. In our tests it moved some heavy elements' by next to nothing, and Bi's in Bi₂Se₃ by over half."], "structure": {"cell": {"a": 4.209, "c": 11.919}, "sites": [["V", "2a", 0, 0, 0], ["V", "4e", 0, 0, 0.2461], ["V", "8g", 0, 0.5, 0.1265], ["Ir", "2b", 0, 0, 0.5]], "relaxed_in": "r²SCAN", "starting_structure": "a calculated one from the Alexandria database"}, "values": {"sites": {"Ir": {"isomer_shift_mm_per_s": 2.23, "quadrupole_splitting_mm_per_s": 0.86, "Vzz_1e21_V_per_m2": 5.55, "asymmetry": 0, "Vzz_axis": "along c"}}}, "ground_state": {"method": "r²SCAN", "program": "dft", "energy_above_hull_meV_per_atom": 0, "magnetic_order": "none"}, "notes_on_the_results": {"notes": ["The parameters are for atoms at rest. Velocities are for the γ ray of 73 keV. The splitting has the sign of eQVzz, for the ground level's tabulated quadrupole moment Q of +751 mb (Stone, IAEA, INDC(NDS)-0833, 2021).", "By Löwdin's projections in the DFT code, Ir's d orbitals hold 7.88 electrons, and dxy + dx²−y² − (dxz + dyz)/2 − dz² is +0.03, with z along the axis of Vzz. These counts move charge from anions to cations, so they compare only between sites with like neighbours, and to about 0.03 electron. A positive imbalance makes Vzz more positive, but uneven p orbitals, which aren't counted, often outweigh it.", "The isomer shift is against Ir metal, from the density at the nucleus by a straight line that is fitted to the measured shifts of 7 sites. So few sites make the known error itself unsure, and five of them are complex ions, which we calculated in salts of our own choice."]}, "run_times": {"this_property": ["r²SCAN single point with electric field gradients (8 atoms, 4,000 k-points): 55 s on 4 vCPUs (Intel Xeon).", "r²SCAN single point with electric field gradients on a coarser k-mesh as a check (8 atoms, 1,944 k-points): 54 s on 4 vCPUs (Intel Xeon).", "r²SCAN single point (8 atoms, 864 k-points): 20 s on 4 vCPUs (AMD EPYC).", "Together these used 8.6 vCPU-minutes."]}}